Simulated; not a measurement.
{"formula": "TiAl3", "space_group": "I4/mmm", "property": "surface energy and work function", "of": {"face": "(0 0 1)", "terminations": ["Al, with Ti at 0.10 Å beneath it as cut", "2 Al, with Al at 2.07 Å beneath it as cut"]}, "method": {"name": "r²SCAN on a slab", "program": "dft", "known_error": "In our r²SCAN tests, work functions were 0.2 eV too low on average and up to 0.7 (37 faces of 16 crystals), and five elements' mean surface energies within 21% of measurement; compounds' are untested."}, "notes": ["The surface stress is rough: in our test on one face of a metal, it went from 0.8 to 1.9 N/m with the mesh and the thickness.", "The cut breaks 26.6 Al–Al (2.84 Å) and 26.6 Ti–Al (2.91 Å) bonds per nm², for the two new faces together.", "The slab's two sides differ, so its energy and stress are their means, and any pair of numbers is in the order of the terminations.", "The slab is bare and stoichiometric. A learned potential (PET-OMat) chose its cut and starting positions, from which r²SCAN relaxed it, with its middle held. A reconstruction may have been missed, and no other thickness was tried.", "The remaining notes are on the crystal's structure and ground state.", "A crystal with this formula and space group has been made, but this one began from another, predicted structure, and needn't have the same arrangement of atoms."], "values": {"mean_surface_energy_J_per_m2": 1.76, "work_function_eV": [4.33, 4.18], "mean_tensile_surface_stress_averaged_over_directions_N_per_m": 0.2, "outer_atoms_move_out_from_slab_middle_A": [{"Al": 0.06}, {"Al": -0.09}]}, "structure": {"cell": {"a": 3.876, "c": 16.557}, "sites": [["Ti", "4e", 0, 0, 0.1192], ["Al", "4c", 0, 0.5, 0], ["Al", "4d", 0, 0.5, 0.25], ["Al", "4e", 0, 0, 0.375]], "relaxed_in": "r²SCAN", "starting_structure": "a calculated one from the Alexandria database", "slab": {"atoms": 16, "thickness_A": 16.6, "surface_cell": {"a": 3.88, "b": 3.88, "gamma": 90.0}}}, "ground_state": {"method": "r²SCAN", "program": "dft", "energy_above_hull_meV_per_atom": 0, "magnetic_order": "none"}, "run_times": {"this_property": ["The learned potential PET-OMat, first guess at the structure, which DFT may not use (8 atoms): 9 s on 4 vCPUs (AMD EPYC).", "The learned potential PET-OMat, screening and relaxations of candidate slabs, 3 runs (at most 112 atoms): from 30 s (1 face) to 2.3 min (14 faces) on 16 vCPUs, summing to 3.4 min.", "r²SCAN relaxation in a fixed cell, 5 runs (cell with vacuum): from 12 s (16 atoms, 100 k-points, 5 steps) to 59 s (48 atoms, 25 k-points, 6 steps) on 16 vCPUs (AMD EPYC), summing to 3.0 min.", "r²SCAN single point, 7 runs: from 17 s (16 atoms, 1,008 k-points) to 69 s (48 atoms, 49 k-points, cell with vacuum) on 16 vCPUs (AMD EPYC), summing to 4.4 min.", "r²SCAN single point, 3 runs: from 29 s (16 atoms, 196 k-points, cell with vacuum) to 55 s (8 atoms, 1,764 k-points) on 4 vCPUs (AMD EPYC), summing to 1.9 min.", "Together these used 3.0 vCPU-hours.", "These runs were for 5 cuts of its faces together."]}}